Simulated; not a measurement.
{"formula": "C12H13ClN2O4", "space_group": "P2_1", "property": "refractive index and optical absorption", "method": {"name": "r²SCAN+rVV10 by independent particles, moved to HSE06's gap, without excitons, local fields, phonons or spin–orbit coupling", "program": "dft", "known_error": "In our tests on three crystals of molecules or rare-gas atoms the refractive index was 6 to 9% too high, partly because their relaxed cells are denser than the measured ones."}, "notes": ["Local fields, which are strong in a molecule or a molecular ion, would lower the index most along its bonds, and can halve the birefringence, though they hardly changed a carbonate's.", "The onsets rest on HSE06's gap, which is too narrow in such crystals, and leave out excitons, which lower a real edge and so take back much of that error, or reverse it. In our two tests, that gap lay 0.3 and 0.4 eV above the measured edge of absorption.", "Coordinates of k are in the reciprocal axes of the conventional cell.", "The remaining notes are on the crystal's structure and ground state.", "In a crystal of molecules, the gap in r²SCAN+rVV10 was typically 35 to 45% narrower than by G₀W₀ in our tests."], "values": {"refractive_index_at_long_wavelengths": 1.76, "electronic_permittivity": 3.11, "refractive_index_at_589_nm": 1.82, "refractive_index_at_589_nm_by_polarisation": {"at 39° from a": 1.6, "along b": 1.81, "at 45° from c": 2.01}, "birefringence_at_long_wavelengths": 0.37, "birefringence_at_589_nm": 0.414, "abbe_number": 19, "onset_of_direct_absorption_at_1_per_μm_eV": 4.01, "onset_above_band_gap_eV": 0.15, "onset_of_direct_absorption_at_10_per_μm_eV": 4.09, "direct_absorption_at_589_nm_per_μm": 0, "efficiency_of_an_ideal_solar_cell_0.5_μm_thick_by_direct_absorption_percent": 0.0}, "structure": {"cell": {"a": 4.446, "b": 16.915, "c": 8.279, "beta": 95.97}, "sites": [["C", "2a", 0.0207, 0, 0.0017], ["C", "2a", 0.0219, 0.3958, 0.1859], ["C", "2a", 0.0202, 0.1812, 0.6622], ["C", "2a", 0.0474, 0.1163, 0.5577], ["C", "2a", 0.1358, 0.6129, 0.5896], ["C", "2a", 0.1856, 0.7413, 0.3838], ["C", "2a", 0.2052, 0.8551, 0.901], ["C", "2a", 0.2489, 0.9627, 0.095], ["C", "2a", 0.2727, 0.0529, 0.6013], ["C", "2a", 0.3402, 0.6727, 0.6318], ["C", "2a", 0.3513, 0.8878, 0.0461], ["C", "2a", 0.367, 0.7373, 0.5298], ["H", "2a", 0.0653, 0.5575, 0.968], ["H", "2a", 0.053, 0.4402, 0.5421], ["H", "2a", 0.1134, 0.563, 0.6693], ["H", "2a", 0.136, 0.3744, 0.2994], ["H", "2a", 0.2036, 0.7911, 0.3034], ["H", "2a", 0.2721, 0.7978, 0.8593], ["H", "2a", 0.288, 0.498, 0.2017], ["H", "2a", 0.3293, 0.1392, 0.8068], ["H", "2a", 0.3486, 0.9901, 0.2061], ["H", "2a", 0.3373, 0.3726, 0.7559], ["H", "2a", 0.4018, 0.4427, 0.526], ["H", "2a", 0.3666, 0.2943, 0.894], ["H", "2a", 0.53, 0.7837, 0.5623], ["O", "2a", 0.1892, 0.1863, 0.8063], ["O", "2a", 0.239, 0.409, 0.56], ["O", "2a", 0.2834, 0.9941, 0.509], ["O", "2a", 0.4457, 0.062, 0.7328], ["N", "2a", 0.1116, 0.4671, 0.1361], ["N", "2a", 0.4231, 0.3504, 0.867], ["Cl", "2a", 0.4326, 0.1678, 0.1829]], "relaxed_in": "r²SCAN+rVV10", "starting_structure": "a measured one from the Crystallography Open Database"}, "ground_state": {"method": "r²SCAN+rVV10", "program": "dft", "energy_above_hull_meV_per_atom": 198, "magnetic_order": "none"}, "notes_on_the_results": {"notes": ["Every transition is moved up by 0.78 eV, which makes the least direct gap 4.01 eV, as in HSE06. The band gap in HSE06 is 3.87 eV, and without phonons nothing is absorbed between the two.", "The transition across r²SCAN+rVV10's least direct gap, at the zone-boundary point k = (0.5, 0, −0.5), is weak: its Kane energy 2|p|²/m is 0.53 eV, as a mean over polarisations. That is summed over the 2 transitions within about 0.03 eV of the lowest. The first transition at that point whose mean Kane energy is 1 eV or more lies 0.63 eV higher. But absorption is strong just above that gap, so the transition across the least direct gap doesn't describe the edge.", "Some polarisation reaches 1 per μm at 4.01 eV, and at 4.27 eV all of them do, a spread of 0.26 eV. The first polarisation lies at 5° from a and the last at 33° from c, 68° apart.", "Up to 11 eV, the mean ε₂, smoothed by 0.1 eV, has 6 peaks, of which the lowest in energy and the most prominent are 2.1 at 4.7 eV, 4.9 at 5.4 eV, 3.0 at 6.6 eV and 1.8 at 8.5 eV."]}, "run_times": {"this_property": ["HSE06 single point with band energies (64 atoms, 10 k-points, bands at 6 k-points): 48 s on 16 vCPUs (Intel Xeon).", "r²SCAN+rVV10 single point with independent-particle optics (64 atoms, 30 k-points, 254 bands, k·p interpolation between the k-points): 2.0 min on 16 vCPUs (Intel Xeon).", "r²SCAN+rVV10 single point with independent-particle optics (64 atoms, 30 k-points, 1 k-point for the optics, 89 empty bands): 35 s on 16 vCPUs (AMD EPYC).", "Together these used 54 vCPU-minutes."]}}